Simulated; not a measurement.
{"formula": "LaCu4Ga", "space_group": "F-43m", "property": "effective masses", "method": {"name": "r²SCAN without spin–orbit coupling or phonons, as the bare bands' conductivity masses, averaged over each edge's carriers at 300 K", "program": "The DFT code and BoltzTraP2 26.3.1"}, "notes": ["The distance to the next band is the least at one k-point, among the states within 0.1 eV of the edge.", "Coordinates of k are in the reciprocal axes of the conventional cell.", "The remaining notes are on the crystal's structure and ground state.", "In an intermetallic compound, boride, carbide or silicide of a transition metal, the gap in r²SCAN can be too wide as well as too narrow."], "caution": "Some of these results are doubtful; see the notes after them.", "structure": {"cell": {"a": 7.232}, "sites": [["La", "4a", 0, 0, 0], ["Cu", "16e", 0.6232, 0.6232, 0.6232], ["Ga", "4c", 0.25, 0.25, 0.25]], "relaxed_in": "r²SCAN", "starting_structure": "a calculated one from the Alexandria database"}, "values": {"electron_mass_mₑ": 0.76, "electron_density_of_states_mass_mₑ": 1.2, "effective_density_of_conduction_states_at_300_K_per_cm3": 3.3e+19, "conduction_bottom_at": "Γ", "distance_to_the_next_conduction_band_eV": 0.0, "hole_mass_mₑ": 0.61, "hole_density_of_states_mass_mₑ": 2.1, "effective_density_of_valence_states_at_300_K_per_cm3": 7.7e+19, "valence_top_at": "W", "distance_to_the_next_valence_band_eV": 0.95}, "ground_state": {"method": "r²SCAN", "program": "dft", "energy_above_hull_meV_per_atom": 83, "magnetic_order": "none"}, "notes_on_the_results": {"notes": ["Two bands meet at the conduction bottom, to within 5 meV.", "HSE06 puts the valence top near k = (0.43, 0.43, 0.02), so the holes' masses may differ from these.", "The gap of these bands, 0.13 eV, is well under HSE06's with spin–orbit coupling, 0.28, so their edges may be other states than the real ones, or have other shapes.", "The remaining notes are on the crystal's structure and ground state.", "Another structure of this formula, one built by analogy with a form of CeCu₄Ga, in space group Cmmm, lies 76 meV per atom below the crystal."], "on_the_method": {"known_error": "These bands' gap is far from HSE06's, which our tests don't cover, and a light band's mass can then be off by a factor of two or more."}}, "run_times": {"this_property": ["r²SCAN single point with band energies, 6 runs (6 atoms, 6×6×6 k-mesh): from 11 s (bands at 29 k-points) to 65 s (bands at 320 k-points) on 4 vCPUs (Intel Xeon), summing to 3.6 min.", "BoltzTraP2, band interpolation and Boltzmann transport (6 atoms, 5 bands, 654 irreducible k-points): 32 s on 4 vCPUs (Intel Xeon).", "Together these used 17 vCPU-minutes."]}}